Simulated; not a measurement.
{"film": "amorphous In–Ga–Zn oxide (In:Ga:Zn = 4:1:1)", "defect": "one H in an oxygen vacancy", "method": "Plane-wave PAW DFT in VASP 6.6.1, with the potentials In_d, Ga_d_GW, Zn, O and H, at 450 eV, in a periodic amorphous cell of about 72 metal atoms, made self-consistent at the one k-point (¼, ¼, ¼). Each run begins with a rough one in PBEsol, which in a charged cell gives a BRMIX warning, as it starts from neutral atoms. Every run is a single point at a structure that r²SCAN relaxed in our DFT code, in a cell that a learned potential had quenched. A defect's structure is a minimum from a search about one site. It needn't be the lowest there, nor its charge the stable one. The cell has one defect for about 100 O, and a uniform background cancels any charge. Its O are matched to the perfect film's by the least movement, which also names any vacant site, and a distance from the defect is from the nearest of that site and its H. r²SCAN and LAK are meta-GGAs, and HSE06 is a screened hybrid. A quadrupole coupling, as NMR sees it, is C_Q = eQV_zz/h, where V_zz is the largest principal value in size of the electric field gradient at the nucleus, with the atoms at rest and no spin. η is that tensor's asymmetry, from 0 to 1, and near 1 the sign of C_Q means little. Q is 2.85783 for ²H, −25.58 for ¹⁷O, 772 for ¹¹⁵In, 107 for ⁷¹Ga and 122 for ⁶⁷Zn, in mb (Pyykkö, Mol. Phys. 116, 1328, 2018), the last good to 8%. The cores are frozen, so their polarisation is left out. The atoms described are any H, any hydroxyl's O, the nearest metal to any H on metal and, where electrons are trapped, the nearby metal or pair of metals whose spheres gain most s electrons in r²SCAN. Beside an H, those must also match the metals that hold the electrons in our DFT code. If that leaves no O or no metal, the most changed one is added, which is that within 4 Å whose 1s level the defect moves most, up or down. In, Ga and Zn count as bonded to O within 2.65, 2.35 and 2.5 Å, and to H within 2.45, 2.2 and 2.25, and H to O within 1.3.", "film's_making": "The film is modelled by 7 cubic, periodic and stoichiometric cells of 174 atoms, with no surface and no hydrogen of their own. A learned potential cooled each from a melt, at 10 K/ps from 1,900 to 700 K, at no pressure. 1 more of this film's cells was dropped for beginning to crystallise. r²SCAN relaxed the cells to zero pressure, though a cube keeps a shear stress of about 1 GPa, and aged them: it put a vacancy (neutral, and +2) or a proton at each O, or a hydride beside each metal atom, relaxed, undid that and relaxed again, and kept any form that was over 0.04 eV lower with no O–O or metal–metal bond. A wider search can still find lower ones. A sputtered or ALD film isn't made so, and its structure may differ.", "known_errors": "Against PySCF's r²SCAN with all electrons in 11 small molecules, the gradients at In, Ga and Zn were on average 10 to 12% too small with the usual potentials, and 2 to 4% with semicore ones, which free the next s and p shells. With either they were about 4% too small at O, and 3% too large at H. In four cells of amorphous InGaZnO₄, semicore potentials raised In's by 10%, Ga's by 9% and Zn's by 4%. No value here is corrected for that. In five defects' cells with the usual potentials, a cutoff of 600 eV or four k-points moved an element's in r²SCAN by under 1% on average. No larger cell was tried, and no second code has repeated a film.", "lab_check": "Against seven measured couplings of Zn, Ga and O in crystalline oxides and hydroxides, r²SCAN's median miss was 20%, which misses our bar of 15%, LAK's 20% and HSE06's 18%. r²SCAN's were 20 to 26% too small at three Ga, 43% at the one Zn, and up to 17% too large at three O. With semicore potentials, which we tried afterwards, its median miss was 18%. We found none at In or H, or in a film.", "series": "Quadrupole couplings: single H atoms in oxygen vacancies in amorphous In–Ga–Zn oxide (In:Ga:Zn = 4:1:1)", "cell": {"name": "cell 6, site 86", "atoms_with_no_defect": "In48 Ga12 Zn12 O102", "side_Å": 13.17, "film's_density_g/cm³": 6.37}, "charge": "+1", "hydrogen_is": "H on metal", "metals_about_the_vacant_site_in_the_perfect_film": "In3Zn", "atoms_within_4_Å_of_the_defect_or_described_below,_by_their_numbers_in_this_cell,_xyz_in_Å": "the vacant site: 0.25 -0.35 -0.20; H 173: 0.00 0.00 0.00; In 46: 0.38 1.27 1.40; In 13: -0.33 1.10 -1.68; Zn 62: -0.33 -2.65 -1.01; In 39: 2.56 -0.98 -1.16; O 73: 0.62 2.65 -0.21; O 161: 1.77 0.79 -2.22; O 162: 1.08 -2.19 -2.18; O 164: 3.00 0.05 0.58; O 124: -2.45 0.95 -1.21; O 101: -2.19 -1.38 1.44; O 114: 1.33 -0.08 2.70; O 144: -1.67 1.90 1.79; O 159: -0.77 -0.27 -3.15; In 43: -3.05 0.56 0.90; Ga 53: 2.53 -1.29 1.93; O 110: 2.57 -2.55 0.52; O 128: -2.20 -2.29 -1.39; O 151: -0.29 -4.04 0.22; Zn 66: 0.65 -1.15 -3.94; In 26: 2.31 2.72 -1.52; Ga 56: -3.21 -2.24 0.16", "nuclei": [{"nucleus": "²H of atom 173", "is": "an H on metal", "neighbours_(and_how_many_O_each_metal_has)": "In at 1.92 Å (4 O), In at 2.03 Å (5 O); nearest O at 2.73 and 2.90 Å", "C_Q_MHz": {"r²SCAN": 0.029, "LAK": 0.03, "HSE06": 0.03}, "η": {"r²SCAN": 0.84, "LAK": 0.83, "HSE06": 0.84}}, {"nucleus": "¹⁷O of atom 162", "is": "the most changed O within 4 Å", "neighbours_(and_how_many_O_each_metal_has)": "Zn at 1.89 Å (3 O), Ga at 1.94 Å (5 O), Zn at 2.09 Å (4 O), In at 2.17 Å (6 O)", "from_the_defect_Å": 2.84, "in_the_perfect_film": "Ga at 1.90 Å (5 O), Zn at 2.05 Å (4 O), Zn at 2.06 Å (4 O), In at 2.16 Å (7 O)", "moved_from_there_Å": 0.04, "in_the_perfect_film_in_r²SCAN": {"C_Q_MHz": -3.13, "η": 0.82}, "C_Q_MHz": {"r²SCAN": 3.92, "LAK": 3.83, "HSE06": 3.98}, "η": {"r²SCAN": 0.48, "LAK": 0.48, "HSE06": 0.5}}, {"nucleus": "¹¹⁵In of atom 46", "is": "the nearest metal to an H on metal", "neighbours": "O at 2.10, 2.13, 2.14 and 2.18 Å; H at 1.92 Å; nearest metal In at 3.16 Å", "from_the_defect_Å": 1.92, "in_the_perfect_film": "O at 2.10, 2.15, 2.16, 2.18 and 2.22 Å; nearest metal In at 3.18 Å", "moved_from_there_Å": 0.15, "in_the_perfect_film_in_r²SCAN": {"C_Q_MHz": 305, "η": 0.33}, "C_Q_MHz": {"r²SCAN": 291, "LAK": 287, "HSE06": 306}, "η": {"r²SCAN": 0.37, "LAK": 0.37, "HSE06": 0.38}}], "other_atoms_within_4_Å": {"columns": "the atom (and its neighbours), its distance from the defect in Å, C_Q in MHz in the perfect film in r²SCAN, the same here in r²SCAN, LAK and HSE06, and η here in r²SCAN", "rows": ["In 13 (5 O and 1 H, was 6 O) 2.04 95 116 113 125 0.20", "Zn 62 (3 O, was 4 O) 2.52 -18.7 54.7 55.5 55.0 0.25", "In 39 (6 O, was 7 O) 2.58 -233 -211 -211 -222 0.93", "O 73 (In3Zn) 2.73 2.87 2.34 2.13 2.47 0.63", "O 161 (In4) 2.77 2.22 2.69 2.47 2.86 0.72", "O 164 (In2Ga) 2.88 3.17 3.38 3.07 3.61 0.47", "O 124 (In4) 2.90 -1.71 -1.60 -1.51 -1.70 0.86", "O 101 (In2Ga) 2.96 3.77 3.75 3.53 3.85 0.38", "O 114 (In2Ga) 3.01 4.44 4.90 4.65 5.05 0.26", "O 144 (In3Ga) 3.10 3.44 3.13 2.88 3.35 0.32", "O 159 (In2Zn) 3.12 5.47 5.40 4.95 5.65 0.55", "In 43 (6 O) 3.23 259 246 244 259 0.84", "Ga 53 (5 O) 3.26 -17.7 -15.9 -16.1 -16.4 0.97", "O 110 (In3Ga) 3.29 -2.33 -2.03 -1.95 2.18 0.96", "O 128 (InGaZn) 3.35 4.26 4.49 4.24 4.64 0.42", "O 151 (InZn2) 3.76 5.21 4.75 4.46 4.91 0.23", "Zn 66 (4 O) 3.85 -28.4 -30.3 -30.5 -32.0 0.64", "In 26 (5 O) 3.88 -164 -169 -167 -177 0.89", "Ga 56 (4 O) 3.92 21.9 21.5 21.5 22.3 0.79"]}, "run_times": ["r²SCAN ground state, with core levels and field gradients, in VASP, 2 runs (174 atoms): 996 to 1,128 s each on 16 vCPUs (AMD EPYC).", "LAK ground state, with core levels and field gradients, in VASP (174 atoms): 512 s on 16 vCPUs (AMD EPYC).", "HSE06 ground state, with core levels and field gradients, in VASP (174 atoms): 3,026 s on 16 vCPUs (Intel Xeon)."]}